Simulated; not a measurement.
{"material": "amorphous Al₅₀Si₅₀ oxynitride with 28% N", "family": "silicate glasses and oxynitrides", "design": {"base": "Si", "second": "Al", "second_percent": 50, "third": null, "third_percent": 0, "fourth": null, "fourth_percent": 0, "nitrogen": 28}, "nominal_atomic_percent": {"Al": 19.72, "N": 16.96, "O": 43.6, "Si": 19.72}, "method": "One cell of this glass, which learned potentials quenched from the melt and DFT then relaxed. One cell's values scatter about the glass's. Springs kept the hot anions from pairing. So fast a quench leaves more disorder than a real glass has, and the composition may really crystallise or unmix. VASP then calculated the cells in r²SCAN+rVV10 at one k-point, without spin. A cell counts as relaxed if no force is over 0.15 eV/Å. A learned potential proposes how the ions follow a strain or a field, and directions in which it slides are pinned. That can leave one cell's modulus a fifth too high. The moduli are Voigt's averages, an upper bound. Neighbours are counted within 1.32 times the cation's usual distance to its three nearest anions, and their means are over the cations. The mean bond length averages each kind of bond's median. The formation energy is from the elements' crystals and molecules, whose runs had their own cutoff and k-meshes, with no correction. The electrons' responses are plain r²SCAN's. The spectrum is of independent electrons on a finer mesh, with the empty bands raised by HSE06's shift. Tauc's line is fitted where α is 30,000 to 200,000 per cm, and no gap is given where it ends well below the cells' lowest transitions. The index is at 633 nm, from ε∞ in a finite field, with that spectrum's dispersion.", "check_against_measurements": {"summary": "Against measurements on dense films and bulk glasses of oxides and oxynitrides, this method's mean error, and its root-mean-square error in a change, were: density 1% low and 5% (45 cases); Young's modulus 18% low and 21% (29 cases); index 1% high and 3% (34 cases); dielectric constant κ 3% low and 37% (76 cases); Tauc gap 13% low and 23% (31 cases, and 1 with no value). Over amorphous materials of all sorts, they were 1% high and 2% for 50 bond lengths, and 1% high and 13% for 53 coordination numbers. No formation energy or thermal conductivity was compared.", "properties": {"density": {"bar": "met", "least_change_taken_as_resolved": "12%"}, "Young's modulus": {"bar": "missed, with an error in a change of 21% (23% among films), against a bar of 11% and 64% for predicting no change", "least_change_taken_as_resolved": "26%"}, "refractive index": {"bar": "missed, with an error in a change of 4.1% among films, against a bar of 3.5% and 19% for predicting no change", "least_change_taken_as_resolved": "7%"}, "dielectric constant κ": {"bar": "missed, with an error in a change of 37% (45% among films), against a bar of 15% and 90% for predicting no change", "least_change_taken_as_resolved": "45%"}, "Tauc gap": {"bar": "missed, with an error in a change of 23%, against a bar of 9% and 39% for predicting no change", "least_change_taken_as_resolved": "26%"}, "mean bond length": {"bar": "missed, with an error in a change of 2.7% among films, against a bar of 2% and 22% for predicting no change", "least_change_taken_as_resolved": "4%"}, "mean coordination number": {"bar": "missed, with an error in a change of 13% (15% among films), against a bar of 10% and 69% for predicting no change", "least_change_taken_as_resolved": "17%"}}}, "atoms_in_the_cell": {"Al": 19, "N": 17, "O": 43, "Si": 20}, "density_g_per_cm3": 2.782, "youngs_modulus_gpa": 142.174, "mean_coordination": 4.205, "mean_bond_length_angstrom": 1.751, "formation_energy_ev_per_atom": -2.464, "static_dielectric_constant": 6.938, "refractive_index": 1.703, "tauc_gap_ev": 5.386, "bulk_modulus_gpa": 93.994, "shear_modulus_gpa": 56.965, "electronic_dielectric_constant": 2.849, "hse06_gap_between_levels_at_gamma_ev": 4.772, "failures": [], "structure_from_the_learned_potential": {"cubic_cell_side_angstrom": 10.636, "positions_angstrom": {"Al": [[8.694, 1.533, 0.82], [8.52, 0.053, 3.512], [8.571, 4.747, 0.854], [9.77, 1.576, 5.458], [0.15, 9.521, 4.463], [10.085, 7.267, 6.738], [6.272, 3.091, 10.547], [7.101, 6.023, 3.117], [9.928, 7.942, 1.95], [1.256, 9.699, 10.563], [9.877, 4.664, 4.203], [4.725, 4.913, 4.76], [7.138, 8.306, 8.356], [2.291, 3.771, 3.237], [2.882, 1.54, 1.644], [4.599, 6.223, 7.061], [5.286, 5.527, 9.806], [2.158, 6.523, 1.962], [2.133, 5.29, 5.498]], "N": [[5.463, 5.153, 3.126], [8.417, 4.504, 2.817], [3.148, 8.001, 1.703], [1.112, 10.264, 8.771], [9.556, 3.315, 5.39], [1.954, 10.543, 2.039], [5.518, 1.522, 9.974], [2.904, 8.982, 9.88], [6.851, 10.071, 3.18], [10.273, 9.019, 0.498], [4.46, 9.574, 3.311], [6.071, 7.097, 7.446], [0.173, 9.036, 6.32], [10.391, 0.636, 3.95], [7.825, 8.065, 10.048], [7.883, 0.088, 0.077], [1.894, 8.918, 4.303]], "O": [[2.085, 4.461, 7.006], [1.567, 4.917, 9.52], [8.239, 1.707, 2.582], [1.008, 4.764, 4.06], [6.665, 2.339, 6.983], [5.021, 7.168, 10.378], [1.329, 6.845, 6.021], [9.887, 5.258, 10.547], [7.847, 4.691, 7.109], [6.122, 8.866, 5.513], [9.697, 5.765, 5.747], [8.451, 6.87, 1.808], [6.164, 4.118, 8.959], [1.452, 2.364, 2.555], [5.456, 0.727, 5.277], [5.349, 4.584, 6.44], [6.254, 7.697, 1.942], [3.849, 2.776, 2.415], [2.899, 8.888, 7.029], [3.247, 3.992, 4.672], [10.431, 6.726, 8.365], [4.786, 4.27, 0.34], [8.117, 3.092, 0.174], [8.093, 0.812, 5.195], [8.308, 7.957, 6.815], [3.497, 3.058, 8.723], [6.689, 2.892, 4.414], [5.266, 9.624, 0.631], [6.245, 9.792, 8.681], [7.178, 6.604, 4.731], [6.99, 5.606, 0.295], [3.903, 5.594, 8.568], [9.198, 9.7, 8.575], [6.226, 3.111, 1.8], [9.478, 8.98, 3.379], [3.772, 6.284, 5.516], [0.542, 6.827, 2.32], [10.35, 1.16, 1.15], [10.146, 4.18, 8.06], [10.226, 0.954, 6.962], [2.948, 4.985, 2.068], [2.885, 1.425, 10.598], [3.688, 0.459, 8.252]], "Si": [[6.321, 0.033, 10.01], [5.673, 9.983, 4.46], [2.822, 9.243, 2.912], [6.728, 1.683, 5.512], [7.246, 7.191, 0.669], [10.495, 10.193, 7.676], [6.501, 3.908, 7.38], [6.921, 7.527, 6.011], [2.689, 4.426, 8.456], [7.398, 3.081, 2.961], [0.587, 0.957, 2.492], [9.364, 4.375, 6.663], [1.808, 8.394, 5.93], [8.923, 9.391, 10.184], [4.702, 4.148, 1.989], [5.772, 9.27, 2.205], [4.022, 8.336, 0.249], [0.006, 5.324, 9.134], [2.703, 9.804, 8.404], [3.898, 1.626, 9.36]]}}, "structure_relaxed_by_dft": {"cubic_cell_side_angstrom": 10.608, "positions_angstrom": {"Al": [[8.679, 1.543, 0.804], [8.493, 0.058, 3.497], [8.545, 4.758, 0.858], [9.746, 1.571, 5.452], [0.134, 9.483, 4.454], [10.07, 7.246, 6.718], [6.262, 3.093, 10.517], [7.081, 6.026, 3.099], [9.874, 7.907, 1.945], [1.266, 9.669, 10.561], [9.846, 4.664, 4.179], [4.72, 4.915, 4.744], [7.144, 8.305, 8.321], [2.292, 3.737, 3.229], [2.874, 1.518, 1.63], [4.572, 6.242, 7.047], [5.274, 5.504, 9.789], [2.134, 6.486, 1.967], [2.126, 5.274, 5.47]], "N": [[5.453, 5.14, 3.105], [8.397, 4.498, 2.813], [3.154, 7.951, 1.718], [1.117, 10.212, 8.756], [9.526, 3.308, 5.365], [1.931, 10.486, 1.995], [5.51, 1.527, 9.935], [2.912, 8.938, 9.865], [6.816, 10.092, 3.167], [10.249, 8.982, 0.505], [4.431, 9.582, 3.299], [6.054, 7.103, 7.427], [0.181, 9.017, 6.31], [10.368, 0.627, 3.943], [7.799, 8.039, 10.019], [7.866, 0.086, 0.084], [1.883, 8.898, 4.289]], "O": [[2.073, 4.462, 6.985], [1.572, 4.884, 9.514], [8.233, 1.714, 2.573], [1.009, 4.74, 4.04], [6.665, 2.347, 6.978], [5.08, 7.157, 10.376], [1.315, 6.82, 5.989], [9.874, 5.249, 10.533], [7.833, 4.702, 7.089], [6.118, 8.851, 5.482], [9.676, 5.758, 5.719], [8.391, 6.847, 1.791], [6.149, 4.12, 8.936], [1.456, 2.336, 2.552], [5.424, 0.736, 5.293], [5.329, 4.594, 6.426], [6.225, 7.692, 1.969], [3.842, 2.745, 2.416], [2.9, 8.831, 7.021], [3.248, 3.983, 4.662], [10.426, 6.706, 8.345], [4.759, 4.25, 0.335], [8.098, 3.098, 0.17], [8.072, 0.803, 5.19], [8.303, 7.936, 6.79], [3.505, 3.05, 8.675], [6.663, 2.879, 4.404], [5.25, 9.607, 0.631], [6.226, 9.772, 8.648], [7.155, 6.573, 4.726], [6.954, 5.575, 0.299], [3.892, 5.596, 8.558], [9.167, 9.66, 8.555], [6.205, 3.087, 1.793], [9.431, 8.953, 3.374], [3.757, 6.289, 5.492], [0.52, 6.801, 2.337], [10.329, 1.161, 1.131], [10.12, 4.159, 8.042], [10.193, 0.96, 6.964], [2.936, 4.956, 2.057], [2.88, 1.42, 10.557], [3.682, 0.446, 8.216]], "Si": [[6.317, 0.049, 9.969], [5.644, 9.979, 4.452], [2.808, 9.211, 2.899], [6.71, 1.68, 5.51], [7.158, 7.178, 0.645], [10.468, 10.165, 7.667], [6.486, 3.917, 7.358], [6.905, 7.51, 5.995], [2.689, 4.415, 8.431], [7.381, 3.082, 2.956], [0.578, 0.939, 2.478], [9.346, 4.366, 6.639], [1.808, 8.364, 5.91], [8.901, 9.357, 10.168], [4.69, 4.123, 1.984], [5.749, 9.268, 2.208], [4.027, 8.303, 0.265], [0.014, 5.303, 9.117], [2.707, 9.759, 8.391], [3.898, 1.618, 9.32]]}}, "run_times": ["melt and quench on the learned potential PET-MAD-S 1.6 (with VASP's single points, to correct its pressure), 6 runs (99 to 101 atoms): 4,820 to 10,367 s each on 4 vCPUs (AMD EPYC, Intel Xeon).", "r²SCAN+rVV10 relaxation in VASP, 6 runs (99 to 101 atoms): 180 to 293 s each on 16 vCPUs (AMD EPYC, Intel Xeon).", "r²SCAN response to a field in VASP, 4 runs (99 to 101 atoms): 464 to 1,090 s each on 16 vCPUs (AMD EPYC, Intel Xeon).", "r²SCAN+rVV10 force constants in VASP, 4 runs (99 to 101 atoms): 348 to 818 s each on 16 vCPUs (AMD EPYC, Intel Xeon).", "r²SCAN+rVV10 elastic constants in VASP, 6 runs (99 to 101 atoms): 590 to 1,012 s each on 16 vCPUs (AMD EPYC, Intel Xeon).", "HSE06 levels in VASP, 4 runs (99 to 101 atoms): 73 to 134 s each on 16 vCPUs (AMD EPYC, Intel Xeon).", "r²SCAN optical spectrum in VASP, 4 runs (99 to 101 atoms): 412 to 694 s each on 16 vCPUs (AMD EPYC)."]}